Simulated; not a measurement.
{"formula": "CrThSe3", "space_group": "Pnma", "property": "electric field gradients and quadrupole couplings", "method": {"name": "r²SCAN", "program": "dft", "known_error": "In our tests on 74 crystals, none a known magnet or with a U, 83 quadrupole couplings lay typically 10% from the measured ones, but small ones can be far off, and in four salts with nearly degenerate d orbitals Fe's Mössbauer splittings were mostly 1.6 to 3 times too large."}, "notes": ["The gradients are for atoms at rest. Vzz is the tensor's principal value of largest size. A coupling is the size of eQVzz/h, for the isotope's tabulated quadrupole moment Q (Stone, IAEA, INDC(NDS)-0833, 2021). A site's number counts its element's sites in the structure's order.", "Spin–orbit coupling is left out, which can move the gradients at and beside Th. In our tests it moved some heavy elements' by next to nothing, and Bi's in Bi₂Se₃ by over half.", "We haven't compared a gradient at Th with measurement, so the known error doesn't cover it.", "The gradients are those of the magnetic state, whose order, uneven filling of the orbitals or slight distortion can give a site a gradient or an asymmetry that the structure's symmetry forbids. Where it makes a site's atoms differ, the largest is given. An NQR line leaves out the hyperfine field of that order, which would split it.", "The remaining notes are on the crystal's structure and ground state.", "r²SCAN can choose the wrong magnetic order, or give one to a crystal that really has none.", "r²SCAN puts the magnetic metals Cr, Fe and Co too low in energy beside many of their compounds, so this crystal's energy above the hull may be too high."], "caution": "The crystal's structure or ground state is in some doubt; see the notes after the results.", "structure": {"cell": {"a": 7.791, "b": 9.353, "c": 6.545}, "sites": [["Cr", "4a", 0, 0, 0], ["Th", "4c", 0.1213, 0.25, 0.448], ["Se", "4c", 0.4587, 0.25, 0.6428], ["Se", "8d", 0.1677, 0.5579, 0.6714]], "relaxed_in": "r²SCAN", "starting_structure": "a calculated one from the Materials Project"}, "values": {"sites": {"Cr": {"Vzz_1e21_V_per_m2": -2.01, "asymmetry": 0.49, "Vzz_axis": "at 77° to its shortest bond (to Se)", "isotope": "53Cr", "quadrupole_coupling_size_MHz": 7.29, "highest_NQR_line_MHz": 3.79}, "Th": {"Vzz_1e21_V_per_m2": -20.8, "asymmetry": 0.4, "isotope": "229Th", "quadrupole_coupling_size_MHz": 1563, "highest_NQR_line_MHz": 455}, "Se1": {"Vzz_1e21_V_per_m2": -5.07, "asymmetry": 0.77}, "Se2": {"Vzz_1e21_V_per_m2": 7.66, "asymmetry": 0.72}}}, "ground_state": {"method": "r²SCAN", "program": "dft", "energy_above_hull_meV_per_atom": 3, "magnetic_order": "ferromagnetic"}, "notes_on_the_results": {"notes": ["By Löwdin's projections, Cr's d orbitals hold 4.81 electrons, and dxy + dx²−y² − (dxz + dyz)/2 − dz² is −0.29, with z along the axis of Vzz. These counts move charge from anions to cations, so they compare only between sites with like neighbours, and to about 0.03 electron. A positive imbalance makes Vzz more positive, but uneven p orbitals, which aren't counted, often outweigh it.", "The remaining notes are on the crystal's structure and ground state.", "Learned potentials relaxed some other structures of this formula and put them higher, and DFT didn't calculate them, so one may still be lower.", "Without a U, the gap in r²SCAN of a compound with moments on an open d shell can be several times too narrow."]}, "run_times": {"this_property": ["r²SCAN single point with electric field gradients (20 atoms, 128 k-points, spin-polarised): 50 s on 16 vCPUs (AMD EPYC).", "r²SCAN single point (20 atoms, 128 k-points, spin-polarised): 80 s on 16 vCPUs (AMD EPYC).", "Together these used 35 vCPU-minutes."]}}